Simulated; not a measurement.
{"formula": "SrMg2N2", "space_group": "P-3m1", "property": "surface energy and band edges", "of": {"face": "(1 0 -1 1)", "termination": "Mg, with N at 0.69 Å beneath it as cut"}, "method": {"name": "r²SCAN on a slab, with HSE06 for the band edges that are marked so", "program": "dft", "known_error": "In our tests on ten faces, ionisation energies were on average 0.4 eV off in HSE06 and 0.8 in r²SCAN, and up to 1.1 and 1.7 too low (MgO), and seven faces' affinities 0.3 and 0.4 eV off on average, and up to 0.9 and 1.2; the surface energy is untested."}, "notes": ["The band edges are the crystal's own, and leave out the face's states in the gap.", "The cut breaks 7.8 Mg–N (2.16 Å) and 7.8 Sr–N (2.74 Å) bonds per nm², for the two new faces together.", "The slab is bare and stoichiometric. A learned potential (PET-OMat) chose its cut and starting positions, from which r²SCAN relaxed it, with its middle held. A reconstruction may have been missed.", "The remaining notes are on the crystal's structure and ground state.", "The gap in r²SCAN is typically 20 to 30% too narrow, by our tests."], "caution": "Some of these results are doubtful; see the notes after them.", "values": {"surface_energy_J_per_m2": 0.84, "ionisation_energy_eV": 2.95, "electron_affinity_eV": 0.54, "ionisation_energy_hse06_eV": 3.24, "electron_affinity_hse06_eV": 0.33, "gap_at_face_eV": 1.52, "empty_surface_states_below_conduction_bottom_eV": 0.9, "tensile_surface_stress_averaged_over_directions_N_per_m": 1.8, "outer_atoms_move_out_from_slab_middle_A": {"Mg": -0.21}}, "structure": {"cell": {"a": 3.612, "c": 6.346}, "sites": [["Sr", "1a", 0, 0, 0], ["Mg", "2d", "1/3", "2/3", 0.3694], ["N", "2d", "1/3", "2/3", 0.7195]], "relaxed_in": "r²SCAN", "starting_structure": "a calculated one from the Materials Project", "slab": {"atoms": 40, "thickness_A": 22.4, "surface_cell": {"a": 3.61, "b": 7.3, "gamma": 75.7}}}, "ground_state": {"method": "r²SCAN", "program": "dft", "energy_above_hull_meV_per_atom": 0, "magnetic_order": "none"}, "notes_on_the_results": {"notes": ["The lowest of the face's empty states lies only 1.43 eV under the vacuum level, and so may reach well outside the face."]}, "run_times": {"this_property": ["The learned potential PET-OMat, first guess at the structure, which DFT may not use (5 atoms): 9 s on 4 vCPUs (Intel Xeon).", "The learned potential PET-OMat, screening and relaxations of candidate slabs, 3 runs (at most 128 atoms): from 19 s (1 face) to 2.0 min (12 faces) on 16 vCPUs, summing to 3.3 min.", "r²SCAN relaxation in a fixed cell, 4 runs (cell with vacuum): from 14 s (30 atoms, 15 k-points, 5 steps) to 32 s (70 atoms, 9 k-points, 4 steps) on 16 vCPUs (AMD EPYC), summing to 90 s.", "r²SCAN relaxation in a fixed cell, 2 runs (25 k-points, cell with vacuum): 5 s (10 atoms, 4 steps) and 10 s (15 atoms, 2 steps) on 4 vCPUs (AMD EPYC).", "r²SCAN single point, 8 runs: from 3 s (5 atoms, 144 k-points) to 20 s (30 atoms, 8 k-points, cell with vacuum) on 4 vCPUs (AMD EPYC), summing to 71 s.", "r²SCAN single point, 4 runs (cell with vacuum): from 14 s (40 atoms, 18 k-points) to 26 s (70 atoms, 9 k-points) on 16 vCPUs (AMD EPYC), summing to 75 s.", "r²SCAN single point with band energies, 2 runs (cell with vacuum): 33 s (40 atoms, 18 k-points, bands at 32 k-points) and 49 s (70 atoms, 9 k-points, bands at 20 k-points) on 16 vCPUs (AMD EPYC).", "r²SCAN single point with band energies, 3 runs: from 3 s (5 atoms, 196 k-points, bands at 1 k-point) to 8 s (15 atoms, 36 k-points, bands at 16 k-points, cell with vacuum) on 4 vCPUs (AMD EPYC), summing to 14 s.", "HSE06 single point with band energies (5 atoms, 196 k-points, bands at 3 k-points): 8 s on 16 vCPUs (AMD EPYC).", "HSE06 single point, 3 runs (cell with vacuum): from 11 s (10 atoms, 16 k-points) to 7.1 min (50 atoms, 4 k-points) on 16 vCPUs (AMD EPYC), summing to 11 min.", "Together these used 5.0 vCPU-hours.", "These runs were for 3 cuts of its faces together."]}}